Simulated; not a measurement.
{"formula": "Cd3O2S", "space_group": "Cc", "property": "lattice thermal conductivity", "of": {"temperature_K": 600}, "method": {"name": "the phonons' Boltzmann equation with three-phonon, four-phonon and isotope scattering, and wave-like tunnelling between branches, on forces from r²SCAN", "program": "The DFT code, phono3py 4.13 and FourPhonon 1.3, with our own scripts for the force constants", "known_error": "In our tests near 300 K, some in PBEsol, crystals that were too anharmonic for this method or had imaginary modes came out at 0.3 to 4 times the measured value."}, "notes": ["The crystal is taken as perfectly ordered, and any mixing of its elements on one kind of site, as in a solid solution, would usually lower the conductivity, and greatly if their masses differ widely.", "An element's sites are numbered in the order in which the structure lists them.", "Wavevectors q are in the reciprocal axes of the conventional cell.", "The remaining notes are on the crystal's structure and ground state.", "The gap of an oxide of Zn, Cd, In or tetravalent Sn in r²SCAN is often half the real one."], "caution": "Some of these results are doubtful; see the notes after them.", "structure": {"cell": {"a": 6.493, "b": 11.371, "c": 6.449, "beta": 108.76}, "sites": [["Cd", "4a", 0, 0.0804, 0], ["Cd", "4a", 0.0561, 0.2263, 0.5059], ["Cd", "4a", 0.0568, 0.3956, 0.0427], ["O", "4a", 0.4116, 0.2587, 0.6427], ["O", "4a", 0.4101, 0.4185, 0.1387], ["S", "4a", 0.4112, 0.0903, 0.1324]], "relaxed_in": "r²SCAN", "starting_structure": "a calculated one from the Alexandria database"}, "values": {"conductivity_W_per_m_K": null}, "ground_state": {"method": "r²SCAN", "program": "dft", "energy_above_hull_meV_per_atom": 88, "magnetic_order": "none"}, "notes_on_the_results": {"notes": ["The conductivity isn't settled, since in displacements as large as thermal motion's at 600 K the cubic forces are 35.2% of the harmonic ones, and we trust force constants of the lattice at rest only up to 30%. Its phonons' widths are on average 4.2% of their frequencies. The fitted force constants give no imaginary phonon.", "The solution itself came to 1.79 W/(m K), as a mean over directions. That and the figures below may be far off, and count as no values. In our tests, crystals that were too anharmonic mostly came out at 0.4 to 0.9 times their measured conductivities, but CuI at 4 times. The force constants were fitted to the forces in 142 randomly displaced supercells, with Born charges found by perturbation theory with r²SCAN.", "By direction, the solution came to 1.84 W/(m K) along a, 1.68 along b and 1.89 along c, and its principal values are 1.68, 1.79 and 1.90. The lowest lies along b.", "The heat capacity is 2.13 MJ/(m³ K). In displacements as large as classical thermal motion's, the cubic forces are 35% of the harmonic ones. The strongest bonds set that figure, which says little of a loosely held atom. Over all the modes, most of which carry little heat, the phonons' widths are on average 4.2% of their frequencies, and would be 2.5% without four-phonon scattering. Four-phonon collisions make 27% of the scattering of those that carry the heat.", "Half of the heat is carried by phonons below 36 cm⁻¹, and nine tenths below 114, in a spectrum that reaches 462 and whose widest gap runs from 177 to 238. Half is carried by free paths of over 10 nm, in modes that hold 1.3% of the heat capacity. Half is carried by phonons that are faster than 1.9 km/s, and half by those that live longer than 5.8 ps. These medians follow whichever modes still carry the heat, so more scattering can raise them.", "By frequency, in steps of 20 cm⁻¹ from zero, the shares of the heat are 17, 38, 12, 10, 8, 6, 3 and 2%, with 3% above 160. By branch, counted from the lowest at each wavevector, the first 6 carry 17, 24, 18, 4, 3 and 2%, and the other 30 together 31%.", "These are the 8 modes with the largest shares of the heat on this mesh of 810 wavevectors, each with its number of equivalent wavevectors, its frequency, speed and lifetime, and their joint share: branch 3 at q = (1/9, 0, 0), ×2, 29 cm⁻¹, 4.7 km/s, 25 ps, 3.0%; branch 3 at q = (0, 0, 1/9), ×2, 29 cm⁻¹, 4.5 km/s, 25 ps, 2.8%; branch 3 at q = (0, 1/5, 0), ×2, 26 cm⁻¹, 4.3 km/s, 26 ps, 2.6%; branch 3 at q = (1/9, 1/5, 0), ×4, 36 cm⁻¹, 4.2 km/s, 14 ps, 2.4%; branch 2 at q = (0, 1/5, 0), ×2, 15 cm⁻¹, 2.5 km/s, 68 ps, 2.3%; branch 2 at q = (0, 1/5, 1/9), ×4, 19 cm⁻¹, 2.7 km/s, 28 ps, 1.9%; branch 2 at q = (1/9, 1/5, 0), ×4, 17 cm⁻¹, 2.5 km/s, 32 ps, 1.8%; branch 3 at q = (1/9, 0, −1/9), ×2, 29 cm⁻¹, 3.9 km/s, 17 ps, 1.5%. The modes nearest Γ also stand for the longer waves that the mesh misses, so their shares, and those of the lowest frequencies, depend on the mesh. The four-phonon rates are sampled at random, so the lifetime and share of a mode that is scattered mostly that way can be far off.", "It would be 38% higher without four-phonon scattering, 1% higher with one isotope of each element, and 2% lower by relaxation times, which treat every collision as resisting the flow. Tunnelling between modes gives 14% of it, or 0.25 W/(m K), which is left out of the shares of the heat above. Our own correction for the longest sound waves, which phono3py's mesh samples poorly, gives 10% of the conductivity. In grains of 100 nm, whose walls scatter every phonon, it is 1.47 W/(m K), or 82% as much. That includes 0.25 W/(m K) of tunnelling, which was calculated again with the walls' scattering added to the modes' widths. Of the heat in those grains, tunnelling aside, half is carried below 46 cm⁻¹ and nine tenths below 120, and the lowest three branches carry 50%. With tunnelling, the conductivity within such a grain is 1.50 W/(m K) along a, 1.37 along b and 1.56 along c. Tunnelling isn't calculated again for the mean values without four-phonon scattering and with one isotope of each element, but is held at 0.25 W/(m K).", "By the fitted force constants, the lowest optical mode at Γ is 40 cm⁻¹, moving the atoms mostly along a, with 86% of its kinetic energy on Cd (46% on Cd1 and 24% on Cd3) and 10% on S; and the lowest mode of the waves that double the cell, at q = (0, 0, 1/2), is 29 cm⁻¹, moving the atoms mostly along a, with 85% of its kinetic energy on Cd (35% on Cd3 and 27% on Cd1). Under 40 cm⁻¹ the fit can be off by tens of cm⁻¹, and can hide a weak instability. A mode can be low because its atoms are heavy, so these shares needn't show which atom is held most loosely.", "At 600 K its phonons are strongly damped. Heat then also shifts their frequencies, which is left out, and can change the value by a third or more.", "A separate calculation of its harmonic spectrum, by frozen waves, found no imaginary mode at its own wavevectors."]}, "run_times": {"this_property": ["Drawing of randomly displaced supercells: 1 s on 4 vCPUs (AMD EPYC).", "r²SCAN single point, 146 runs: from 17 s (36 atoms, 24 k-points) to 58 s (60 atoms, 36 k-points) on 16 vCPUs (AMD EPYC), summing to 72 min.", "r²SCAN DFPT permittivity and Born charges with their ground state (12 atoms, 192 k-points, further k-points of its own for the field's response): 2.9 min on 16 vCPUs (AMD EPYC).", "phono3py and FourPhonon, phonon Boltzmann transport with three-phonon scattering and randomly sampled four-phonon processes, after a fit of force constants to given forces (12 atoms, 810 three-phonon q-points): 8.0 min on 16 vCPUs (Intel Xeon).", "Together these used 22 vCPU-hours."]}}